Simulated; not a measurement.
{"formula": "Sc2S3", "space_group": "C2/m", "property": "point defect", "of": {"defect": "P on S's site", "site": ["S", "8j", 0.2487, 0.338, 0.7595]}, "method": {"name": "DD-RSH-CAM supercell at one k-point, with the atoms held where r²SCAN left them after a search in PBEsol, and corrected for its size", "program": "VASP 6.6.1, with our DFT code for the band gap and the permittivities, and pydefect 0.10.1 for the correction", "known_error": "Four deep acceptors' levels were 0.4 to 1.2 eV deeper than measured."}, "notes": ["Only the nearest neighbours are listed, so longer bonds may be left out.", "The remaining notes are on the crystal's structure and ground state.", "The gap in r²SCAN is typically 20 to 30% too narrow, by our tests."], "caution": "Some of these results are doubtful; see the notes after them.", "values": {"host_band_gap_eV": 2.29, "stable_charges": null, "transition_levels": [{"charges": "+3/0", "above_valence_band_eV": null, "below_conduction_band_eV": null}, {"charges": "0/-1", "above_valence_band_eV": 1.05, "below_conduction_band_eV": 1.24}]}, "structure": {"cell": {"a": 6.404, "b": 11.076, "c": 6.37, "beta": 109.55}, "sites": [["Sc", "2a", 0, 0, 0], ["Sc", "2d", 0, 0.5, 0.5], ["Sc", "4g", 0, 0.3328, 0], ["S", "4i", 0.2622, 0, 0.7556], ["S", "8j", 0.2487, 0.338, 0.7595]], "relaxed_in": "r²SCAN", "starting_structure": "a calculated one from the Materials Project"}, "ground_state": {"method": "r²SCAN", "program": "our DFT code", "energy_above_hull_meV_per_atom": 0, "magnetic_order": "none"}, "notes_on_the_results": {"notes": ["Charges from +3 to −1 were calculated, in a supercell of 50 atoms whose images lie 10.4 Å apart. There, at one mean-value k-point, away from Γ, VASP relaxed 20 defect structures with PBEsol, and then, with r²SCAN, the best at each charge that the defect held. A relaxation stops, often at its first step in the second functional, once it is predicted to gain under 4 meV more in the first or 8 meV in the second, and that gain is counted. One that runs out of steps may have up to 50 meV left. The size correction (after Kumagai and Oba) uses a static permittivity of 20 to 22 by axis. Of two sites it is on the one that is lowest at a charge of −1, by 0.09 eV in PBEsol. Its other charges were started only there, and on another site its levels may differ.", "VASP then ran DD-RSH-CAM on six of the defect's structures and on the perfect cell, with the atoms held. Those are the states that were stable in r²SCAN or might become so, and the hybrid hasn't tested any other charge. The valence-band top is the perfect cell's highest level, moved by r²SCAN's step from its k-point to the true top, and the gap of 2.3 eV is DD-RSH-CAM's by our DFT code. DD-RSH-CAM's share of exact exchange falls from 100% at short range to 14% at long range, which is the inverse of the crystal's electronic permittivity, and is half way between at 0.4 Å.", "The study in r²SCAN has these doubts. The closed shell at a charge of +1 came out unstable beside a stable open one, from whose structure it wasn't started. So a lower form or spin of it may have been missed, and its energy and levels aren't settled. That charge may be the lowest in mid-gap, so the energy there isn't settled. The hybrid ran only on its structures, so a level beside a charge of +1 isn't settled here either.", "As the Fermi level rises through the gap, the defect's charge seems to go from +3 to 0, then −1. (+3/0) isn't settled, and came out 0.80 eV above the valence-band top and 1.49 eV below the conduction-band bottom. It takes more than one electron at once (negative U), and there the charge +2 lies 0.10 eV higher and +1 lies 0.04 eV higher. (0/−1) lies 1.05 eV above the valence-band top and 1.24 eV below the conduction-band bottom.", "Counting from the valence-band top, the study from r²SCAN's energies, in HSE06's gap of 1.9 eV, has (+3/0) at 0.52 eV; (0/−1) at 0.74 eV. That puts (+3/0) 1.39 eV and (0/−1) 1.18 eV below HSE06's conduction-band bottom. Not all of that study's levels are settled.", "At a charge of −1, it has 4 Sc at 2.52 to 2.56 Å, where S had 4 Sc at 2.55 to 2.62 Å. At a charge of 0, with one unpaired electron and 60% of the atoms' spin on one P, it has 4 Sc at 2.60 to 2.66 Å, where S had 4 Sc at 2.55 to 2.62 Å. At a charge of +3, it has 2 S at 2.14 Å and 2 Sc at 2.50 to 2.72 Å, where S had 4 Sc at 2.55 to 2.62 Å (of which 2 Sc are now 3.72 to 4.03 Å away), and lies 1.8 Å off the site, and one Sc atom has moved 1.1 Å away from the defect's site.", "Another form of this crystal is 4 meV per atom lower, so this one may be unstable to a distortion that this supercell can't hold."]}, "run_times": {"this_property": ["Our DFT code, r²SCAN DFPT permittivity and Born charges with their ground state (10 atoms, 80 k-points, further k-points of its own for the field's response): 30 s on 16 vCPUs (AMD EPYC).", "Our DFT code, RPA@r²SCAN dielectric matrix at one q-point with its ground state (10 atoms, 3 k-points, 888 empty bands, 150 eV screening cutoff): 13 s on 16 vCPUs (AMD EPYC).", "Our DFT code, DD-RSH-CAM single point (10 atoms, 80 k-points): 81 s on 16 vCPUs (AMD EPYC).", "Our DFT code, DD-RSH-CAM's screened stand-in single point with band energies (10 atoms, 80 k-points, bands at 2 k-points): 1.9 min on 16 vCPUs (AMD EPYC).", "Our DFT code, r²SCAN single point (10 atoms, 36 k-points): 8 s on 4 vCPUs (AMD EPYC).", "Our DFT code, HSE06 single point with band energies (10 atoms, 80 k-points, bands at 2 k-points): 86 s on 16 vCPUs (AMD EPYC).", "Our DFT code, r²SCAN single point with band energies (10 atoms, 100 k-points, bands at 4 k-points): 8 s on 4 vCPUs (AMD EPYC).", "Our DFT code, r²SCAN DFPT Γ-point phonons, permittivity and Born charges with their ground state (10 atoms, 80 k-points, further k-points of its own for the field's response): 44 s on 16 vCPUs (AMD EPYC).", "pydefect, finite-size charge corrections, 33 runs: 2 to 4 s each on 4 vCPUs (AMD EPYC), summing to 80 s.", "Its runs, timed or not, include those on the perfect crystal, and the semilocal search for the defect's structures."]}}